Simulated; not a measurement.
{"material": "GaN with Mg on 4.17% of the cation sites and Si on 4.17% of the cation sites, stress-free", "wanted": "its permittivity, stiffness and piezoelectric constants", "series": ["Wurtzites with 2 Mg on cation sites and 2 Si on cation sites, in a cell of 48 formula units, stress-free: the host changes", "GaN with 2 Mg on cation sites and 2 X on cation sites, in a cell of 48 formula units, stress-free: the element X changes", "GaN with 2 X on cation sites and 2 Si on cation sites, in a cell of 48 formula units, stress-free: the element X changes", "GaN with n Mg on cation sites and n Si on cation sites, in a cell of 48 formula units, stress-free: the number n changes"], "method": "Plane-wave PAW DFT in our DFT code, at 0 K, in a neutral periodic cell of 48 formula units, Ga44Mg2Si2N48, with a smooth cutoff centred at 570 eV (510 in HSE06). Structures were searched with the learned potential PET-MAD, and relaxed on the forces of r²SCAN+rVV10. The cations are in one fixed quasi-random arrangement. The cell's a and c are relaxed, and it keeps its hexagonal shape. Values in r²SCAN, PBEsol, LDA and HSE06 are each relaxed again in that functional, on its own lattice. Gaps are between the last filled and the first empty level on four k-points that include Γ, after a search for lower electronic states. Optical permittivities and Born charges are by perturbation theory, on k-points that our DFT code refines. The ions' harmonic response, the stiffness and the Berry phases are by finite differences on a shifted 2×2×2 k-mesh, and in HSE06 on those four points.", "definitions": "Permittivities are relative and at fixed strain, stiffnesses are at fixed field, and piezoelectric constants are the proper ones. All are those of one domain, with no part from moving walls, hopping defects or a change of phase. Axis 3 is c, from a cation to the anion that it bonds along c, and the tensors are averaged about it. d33f = e33/C33 and e31f = e31 − e33·C13/C33 are a clamped film's, kt² = e33²/(e33² + ε₀·ε33·C33), and the sound speed is the longitudinal one at open circuit. The effective polar frequency is that at which one vibration with all the Born charges' strength would give the ions' part of the permittivity. The shifts are means along axis 3, for a field or a strain along it, and linearity is tested only there. Coordinations are Hoppe's effective ones.", "known_errors": ["Mean errors of r²SCAN+rVV10 against measurements at room temperature, with marks that were set beforehand: undoped wurtzites' stiffness, 5% on 15 values (mark 10%); undoped wurtzites' piezoelectric constants, 17% on 6 values (mark 20%); undoped wurtzites' static permittivity, 8% on 5 values (mark 15%); d33 in wurtzite alloys other than AlScN, 57% on 4 values (mark 30%), which misses; their gain in d33, 37% on 6 changes with doping (mark 50%); wurtzites' optical permittivity, 12% on 11 values (mark 10%) and 37% on 5 changes with doping (mark 50%), which misses.", "For GaN alone, the sizes were off by these amounts: static permittivity +0 to +1% (2 values); stiffness −2 to +5% (5 values); optical permittivity +1% (1 value).", "Most alloys' measured values are films' or resonators', and laboratories differ by up to about half, so that error may not all be the method's. Strained films, GaN's piezoelectric constants and hosts other than AlN, GaN and ZnO weren't checked against measurements.", "Against denser k-meshes, in three alloys, the semilocal permittivities, stiffnesses and e33 moved by 0.2% at most, and the shears' e by under 2%.", "In 8 polar cells VASP, along our DFT code's patterns of shifts, differed on average by 12.6% in the ions' part of ε33, 1.2% in e33 and 0.3% in C33.", "In 12 nitride alloys, the standard deviation between two or three quasi-random arrangements was 0 to 8% in e33, 1 to 12% in d33f and 0 to 5% in ε33."], "phases": {"wurtzite": {"static_permittivity_33": {"r²SCAN+rVV10": 10.47, "r²SCAN": 10.57, "PBEsol": 11.12, "LDA": 10.66, "HSE06": 10.24}, "static_permittivity_11": {"r²SCAN+rVV10": 9.5, "r²SCAN": 9.57, "PBEsol": 10.07, "LDA": 9.69, "HSE06": 9.25}, "optical_permittivity_33": {"r²SCAN+rVV10": 5.44, "r²SCAN": 5.43, "PBEsol": 5.92, "LDA": 5.72, "HSE06": 5.14}, "optical_permittivity_11": {"r²SCAN+rVV10": 5.28, "r²SCAN": 5.28, "PBEsol": 5.73, "LDA": 5.55, "HSE06": 5.0}, "e33_C_per_m2": {"r²SCAN+rVV10": 0.82, "r²SCAN": 0.75, "PBEsol": 0.78, "LDA": 0.85, "HSE06": 0.8}, "e31_C_per_m2": {"r²SCAN+rVV10": -0.45, "r²SCAN": -0.41, "PBEsol": -0.44, "LDA": -0.47, "HSE06": -0.42}, "e15_C_per_m2": {"r²SCAN+rVV10": -0.32, "r²SCAN": -0.29, "PBEsol": -0.3, "LDA": -0.33, "HSE06": -0.3}, "d33_pm_per_V": {"r²SCAN+rVV10": 2.8, "r²SCAN": 2.6, "PBEsol": 2.8, "LDA": 2.9, "HSE06": 2.7}, "d31_pm_per_V": {"r²SCAN+rVV10": -1.5, "r²SCAN": -1.3, "PBEsol": -1.5, "LDA": -1.5, "HSE06": -1.4}, "d15_pm_per_V": {"r²SCAN+rVV10": -3.3, "r²SCAN": -3.0, "PBEsol": -3.3, "LDA": -3.5, "HSE06": -3.0}, "d33f_pm_per_V": {"r²SCAN+rVV10": 2.06, "r²SCAN": 1.92, "PBEsol": 2.09, "LDA": 2.11, "HSE06": 2.02}, "e31f_C_per_m2": {"r²SCAN+rVV10": -0.65, "r²SCAN": -0.6, "PBEsol": -0.63, "LDA": -0.69, "HSE06": -0.62}, "thickness_coupling_kt2_percent": {"r²SCAN+rVV10": 1.8, "r²SCAN": 1.5, "PBEsol": 1.6, "LDA": 1.9, "HSE06": 1.7}, "C33_GPa": {"r²SCAN+rVV10": 396, "r²SCAN": 392, "PBEsol": 374, "LDA": 400, "HSE06": 394}, "C11_GPa": {"r²SCAN+rVV10": 360, "r²SCAN": 357, "PBEsol": 339, "LDA": 361, "HSE06": 363}, "C12_GPa": {"r²SCAN+rVV10": 135, "r²SCAN": 131, "PBEsol": 127, "LDA": 137, "HSE06": 132}, "C13_GPa": {"r²SCAN+rVV10": 98, "r²SCAN": 95, "PBEsol": 93, "LDA": 101, "HSE06": 97}, "C44_GPa": {"r²SCAN+rVV10": 96, "r²SCAN": 97, "PBEsol": 91, "LDA": 95, "HSE06": 100}, "sound_speed_along_c_km_per_s": {"r²SCAN+rVV10": 8.26, "r²SCAN": 8.23, "PBEsol": 8.05, "LDA": 8.22, "HSE06": 8.26}, "gap_eV": {"r²SCAN+rVV10": 2.4, "r²SCAN": 2.4, "PBEsol": 1.91, "LDA": 2.15, "HSE06": 3.27}, "lattice_constants_A": {"r²SCAN+rVV10": [3.173, 5.165], "r²SCAN": [3.179, 5.175], "PBEsol": [3.178, 5.177], "LDA": [3.149, 5.132], "HSE06": [3.18, 5.168]}, "what_explains_them_in_r²SCAN+rVV10": {"c_over_a": 1.628, "mean_u": 0.3769, "least_and_most_buckling_of_a_column_A": [0.56, 0.74], "volume_per_cation_site_A3": 22.51, "density_g_per_cm3": 5.909, "by_element": {"Ga": {"coordination": 4.0, "bond_A": 1.943, "bader_charge_e": 1.67, "born_charge_11_33_e": [2.63, 2.76], "shift_against_N_pm_per_MV_per_cm": 0.23, "shift_against_N_pm_per_percent_of_strain": 0.85}, "Mg": {"coordination": 4.0, "bond_A": 2.034, "bader_charge_e": 1.7, "born_charge_11_33_e": [1.86, 1.99], "shift_against_N_pm_per_MV_per_cm": 0.22, "shift_against_N_pm_per_percent_of_strain": 1.21}, "Si": {"coordination": 4.0, "bond_A": 1.776, "bader_charge_e": 3.14, "born_charge_11_33_e": [3.12, 3.19], "shift_against_N_pm_per_MV_per_cm": 0.14, "shift_against_N_pm_per_percent_of_strain": 0.5}, "N": {"coordination": 3.9, "bond_A": 1.934, "bader_charge_e": -1.73, "born_charge_11_33_e": [-2.62, -2.75]}}, "effective_polar_frequency_11_33_per_cm": [560, 537], "ions'_part_of_the_permittivity_33": {"linear": 5.04, "between fields of ±1 MV/cm": 5.04}, "with_the_ions_clamped": {"e33_C_per_m2": -0.83, "C33_GPa": 465}, "ions'_part_of_e33_C_per_m2": {"linear": 1.65, "between strains of ±0.5%": 1.65}}}}, "changes": {"from": "GaN, stress-free", "the wurtzite phase's static permittivity along c": {"r²SCAN+rVV10": -0.07, "r²SCAN": -0.06, "PBEsol": -0.07, "LDA": -0.04, "HSE06": -0.04, "methods_agree_on_the_sign": "too close to tell"}, "the wurtzite phase's e33, in C/m²": {"r²SCAN+rVV10": 0.03, "r²SCAN": 0.02, "PBEsol": 0.03, "LDA": 0.04, "HSE06": 0.03, "methods_agree_on_the_sign": "yes"}, "the wurtzite phase's d33 with its plane clamped, in pm/V": {"r²SCAN+rVV10": 0.1, "r²SCAN": 0.1, "PBEsol": 0.13, "LDA": 0.13, "HSE06": 0.1, "methods_agree_on_the_sign": "yes"}, "the wurtzite phase's thickness coupling kt², in %": {"r²SCAN+rVV10": 0.2, "r²SCAN": 0.1, "PBEsol": 0.1, "LDA": 0.2, "HSE06": 0.1, "methods_agree_on_the_sign": "too close to tell"}, "the wurtzite phase's C33, in GPa": {"r²SCAN+rVV10": -8, "r²SCAN": -7, "PBEsol": -8, "LDA": -9, "HSE06": -7, "methods_agree_on_the_sign": "yes"}}, "r²SCAN+rVV10_structure_of_the_wurtzite_phase": {"cell_A": [[9.518, 0.0, 0.0], [0.0, 10.99, 0.0], [0.0, 0.0, 10.33]], "fractional_positions": {"Ga": "0.0000 0.0000 0.0002; 0.1674 0.2504 0.9991; 0.9994 0.1669 0.2501; 0.1680 0.4163 0.2504; 0.0022 0.9994 0.5001; 0.1702 0.2502 0.5005; 0.0003 0.1671 0.7498; 0.1675 0.4167 0.7466; 0.0010 0.4992 0.9988; 0.1674 0.7496 0.9992; 0.9998 0.6651 0.2509; 0.1663 0.9163 0.2519; 0.9996 0.5004 0.5024; 0.1641 0.7496 0.5013; 0.9991 0.6666 0.7501; 0.1674 0.9175 0.7512; 0.3337 0.9997 0.9997; 0.5007 0.2522 0.0001; 0.3343 0.1673 0.2506; 0.4974 0.4191 0.2515; 0.4962 0.2494 0.5025; 0.3353 0.1641 0.7506; 0.3350 0.4991 0.9991; 0.5016 0.7480 0.9988; 0.3336 0.6640 0.2510; 0.5026 0.9161 0.2519; 0.5012 0.7492 0.4984; 0.3330 0.6668 0.7461; 0.4987 0.9165 0.7503; 0.6666 0.0002 0.9996; 0.8328 0.2497 0.9992; 0.6664 0.1674 0.2510; 0.8344 0.4175 0.2505; 0.6644 0.9994 0.5010; 0.8329 0.2488 0.5015; 0.6646 0.1661 0.7491; 0.8316 0.4175 0.7495; 0.6655 0.5008 0.9997; 0.8317 0.7495 0.9998; 0.8312 0.9176 0.2519; 0.6673 0.5012 0.5000; 0.8339 0.7520 0.4982; 0.6684 0.6664 0.7483; 0.8339 0.9171 0.7498", "Mg": "0.3333 0.9999 0.5000; 0.4998 0.4175 0.7464", "Si": "0.3311 0.5017 0.5009; 0.6669 0.6663 0.2506", "N": "0.9981 0.9987 0.1886; 0.1660 0.2506 0.1881; 0.0014 0.1687 0.4386; 0.1782 0.4253 0.4422; 0.0001 0.0006 0.6890; 0.1674 0.2500 0.6886; 0.0001 0.1669 0.9388; 0.1681 0.4176 0.9356; 0.0010 0.4995 0.1886; 0.1677 0.7483 0.1887; 0.9982 0.6649 0.4381; 0.1604 0.9106 0.4361; 0.9999 0.4997 0.6894; 0.1652 0.7501 0.6893; 0.9990 0.6668 0.9401; 0.1658 0.9159 0.9408; 0.3350 0.9980 0.1890; 0.5020 0.2535 0.1903; 0.3329 0.1741 0.4344; 0.4864 0.4266 0.4438; 0.3327 0.9980 0.6969; 0.4996 0.2436 0.6866; 0.3342 0.1672 0.9410; 0.5012 0.4182 0.9448; 0.3322 0.5003 0.1877; 0.5127 0.7410 0.1933; 0.3330 0.6543 0.4420; 0.5063 0.9105 0.4358; 0.3253 0.5045 0.6694; 0.5013 0.7486 0.6860; 0.3342 0.6659 0.9364; 0.5010 0.9142 0.9411; 0.6669 0.0006 0.1878; 0.8322 0.2520 0.1882; 0.6653 0.1682 0.4387; 0.8335 0.4158 0.4377; 0.6672 0.9983 0.6895; 0.8331 0.2501 0.6894; 0.6665 0.1663 0.9386; 0.8327 0.4174 0.9400; 0.6668 0.5135 0.1956; 0.8198 0.7431 0.1935; 0.6681 0.6660 0.4224; 0.8331 0.9183 0.4387; 0.6741 0.5051 0.6832; 0.8339 0.7511 0.6861; 0.6675 0.6665 0.9371; 0.8335 0.9155 0.9397"}}, "run_times": ["one phase's search with PET-MAD, and its r²SCAN+rVV10 relaxations in our DFT code, 2 runs (96 atoms): 99 to 155 s each on 8 vCPUs (AMD EPYC).", "r²SCAN+rVV10 relaxations and responses to fields and strains, for 1 phase, in our DFT code (96 atoms): 128 s on one H200.", "the phases relaxed again in r²SCAN, in our DFT code, with steps from PET-MAD (96 atoms): 60 s on 8 vCPUs (AMD EPYC).", "r²SCAN relaxations and responses to fields and strains, for 1 phase, in our DFT code (96 atoms): 75 s on one H200.", "the phases relaxed again in PBEsol, in our DFT code, with steps from PET-MAD (96 atoms): 43 s on 8 vCPUs (AMD EPYC).", "PBEsol relaxations and responses to fields and strains, for 1 phase, in our DFT code (96 atoms): 61 s on one H200.", "the phases relaxed again in LDA, in our DFT code, with steps from PET-MAD (96 atoms): 48 s on 8 vCPUs (AMD EPYC).", "LDA relaxations and responses to fields and strains, for 1 phase, in our DFT code (96 atoms): 55 s on one H200.", "HSE06 relaxations and responses to fields and strains, for 1 phase, in our DFT code (96 atoms): 200 s on one H200."]}